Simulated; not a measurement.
{"material": "amorphous Ge₂₅In₁₈Te₅₇", "family": "selector and phase-change alloys", "design": {"base": "Te", "second": "Ge", "second_percent": 25, "third": "In", "third_percent": 18, "fourth": null, "fourth_percent": 0}, "nominal_atomic_percent": {"Ge": 25.0, "In": 18.0, "Te": 57.0}, "method": "A learned potential (a NEP) cooled 6 melts of about 100 atoms (starting temperature 1200 K) at 0.7 to 2.1 K/ps, under 0.3 GPa, and another, PET-MAD, annealed them. r²SCAN+rVV10 then relaxed each glass's atoms and volume at 0 K. The melts were cooled under a load, which was chosen to bring six trial glasses near their measured densities. So fast a quench leaves more disorder than a real glass has, and the composition may really crystallise or unmix. The cells were relaxed in r²SCAN+rVV10 at one k-point, without spin, first by VASP and then more tightly by our DFT code, which moved a cell's atoms by up to 0.73 Å. The density, the neighbours, the spectrum and HSE06's levels are our DFT code's, of the cells as it left them. The moduli, the formation energy and any dielectric constant are VASP's, of the cells as VASP had left them. A cell counts as relaxed if no force is over 0.15 eV/Å. A learned potential proposes how the ions follow a strain or a field, and directions in which it slides are pinned. That can leave one cell's modulus a fifth too high. The moduli are Voigt's averages, an upper bound. Neighbours are counted within 0.4 Å of the sum of their covalent radii but not across four-membered rings, and their means are over the atoms. The mean bond length averages each kind of bond's median. The formation energy is from the elements' crystals and molecules, whose runs had their own cutoff and k-meshes, with no correction. The electrons' responses are plain r²SCAN's. The spectrum is our DFT code's, of independent electrons on a 2×2×2 mesh, with the empty bands raised by HSE06's shift. Tauc's line is fitted where α is 100,000 to 400,000 per cm. The index is at 1550 nm, from that spectrum alone. The index leaves out the defects' absorption, below the Tauc gap or under 0.25 eV in r²SCAN. A nearly gapless cell's index can be a fifth from the others'. In plain r²SCAN the mean gap of the cells is 0.45 eV at Γ, but 0.33 eV on the spectrum's mesh, so a gap at Γ can overstate a cell's band gap.", "check_against_measurements": {"summary": "Against measurements on chalcogenide films and glasses, this method's mean error, and its root-mean-square error in a change, were: density 3% low and 4% (32 cases, and 1 with no value); Young's modulus 14% low and 20% (32 cases); index 7% high and 11% (18 cases); dielectric constant κ 4% high and 24% (8 cases, and 2 with no value); Tauc gap 22% low and 29% (27 cases). Over amorphous materials of all sorts, they were 1% high and 2% for 50 bond lengths, and 1% high and 13% for 53 coordination numbers. Between like materials the Tauc gap did no better than predicting no change. There were too few cases to judge dielectric constant κ. No formation energy or thermal conductivity was compared. The check didn't have our DFT code's relaxation, spectra and levels, so the errors with those are untested.", "properties": {"density": {"bar": "met", "least_change_taken_as_resolved": "10%"}, "Young's modulus": {"bar": "missed, with an error in a change of 20%, against a bar of 13% and 44% for predicting no change", "least_change_taken_as_resolved": "22%"}, "refractive index": {"bar": "missed, with an error in a change of 11%, against a bar of 3.5% and 22% for predicting no change", "least_change_taken_as_resolved": "13%"}, "mean bond length": {"bar": "missed, with an error in a change of 2.7% among films, against a bar of 2% and 22% for predicting no change", "least_change_taken_as_resolved": "4%"}, "mean coordination number": {"bar": "missed, with an error in a change of 13% (15% among films), against a bar of 10% and 69% for predicting no change", "least_change_taken_as_resolved": "17%"}}, "failed": {"Tauc gap, between like materials": "an error in a change of 29%, against a bar of 9% and 24% for predicting no change"}}, "density_g_per_cm3": {"mean": 5.648, "standard_error": 0.023, "cells": 6}, "youngs_modulus_gpa": null, "refractive_index": {"mean": 4.138, "standard_error": 0.058, "cells": 6}, "static_dielectric_constant": {"mean": 24.716, "standard_error": 1.393, "cells": 3}, "tauc_gap_ev": {"mean": 0.584, "standard_error": 0.043, "cells": 6}, "mean_coordination": {"mean": 3.163, "standard_error": 0.027, "cells": 6}, "mean_bond_length_angstrom": {"mean": 2.788, "standard_error": 0.011, "cells": 6}, "formation_energy_ev_per_atom": {"mean": -0.113, "standard_error": 0.003, "cells": 6}, "reuss_lower_bound_on_youngs_modulus_gpa": null, "neighbours": {"Ge": {"Ge": {"number": 0.413, "median_distance_angstrom": 2.556}, "In": {"number": 0.04, "median_distance_angstrom": 2.75}, "Te": {"number": 2.98, "median_distance_angstrom": 2.726}}, "In": {"Ge": {"number": 0.056, "median_distance_angstrom": 2.75}, "In": {"number": 0.037, "median_distance_angstrom": 2.947}, "Te": {"number": 4.167, "median_distance_angstrom": 2.862}}, "Te": {"Ge": {"number": 1.307, "median_distance_angstrom": 2.726}, "In": {"number": 1.316, "median_distance_angstrom": 2.862}, "Te": {"number": 0.076, "median_distance_angstrom": 2.914}}}, "spectrum": {"note": "Near and below the gap it includes the defect states that so fast a quench leaves. There one cell's transition can dominate, and so coarse a mesh can exaggerate it. Points that those lowest transitions dominate are left out.", "photon_energy_ev": [0.1, 1.1, 1.6, 2.1, 2.6, 3.1, 3.6], "epsilon_2": [0.0, 5.243, 8.842, 11.007, 13.107, 14.819, 14.973]}, "each_cells_hse06_gap_between_levels_at_gamma_ev": [0.702, 0.626, 0.63, 0.809, 0.583, 0.794], "hse06_shift_of_the_spectrum_ev": 0.28, "each_cells_refractive_index": [4.04, 3.938, 4.27, 4.102, 4.327, 4.154], "notes_on_the_results": {"why_null": "Values of youngs_modulus_gpa and reuss_lower_bound_on_youngs_modulus_gpa that aren't known to be sound are left out.", "remarks": ["2 of the 6 melts showed Bragg peaks at first, and ended amorphous only when cooled again, faster.", "Cell 4 gave no response to a field. As VASP had left it, its ε∞ was very uneven or far too large, as a level in the gap can make it, and is left out.", "HSE06's highest filled and lowest empty levels at Γ may be a defect's.", "HSE06's shift is how much further apart it puts the six levels on each side of the gap, on average, than r²SCAN does.", "Tauc's line is fitted to the cells' mean r²SCAN spectrum of independent electrons, raised by HSE06's shift, where α is 100,000 to 400,000 cm⁻¹.", "The cells that have a spectrum have a mean density of 5.648 g/cm³.", "These cells' mean spectrum absorbs at the index's wavelength (α is about 30,000 cm⁻¹), so that figure is the real part."]}, "run_times": ["melt and quench on a learned NEP in LAMMPS, and an anneal on PET-MAD-S 1.6, 6 runs (100 atoms): 974 to 1,518 s each on 4 vCPUs (AMD EPYC).", "r²SCAN+rVV10 relaxation in our DFT code, 6 runs (100 atoms): 58 to 200 s each on 8 vCPUs (AMD EPYC).", "r²SCAN optical spectrum and HSE06 levels in our DFT code, 6 runs (100 atoms): 102 to 143 s each on 16 vCPUs (AMD EPYC)."]}